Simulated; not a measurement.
{"formula": "CuO", "space_group": "P4_2/mmc", "property": "a calculation that gave no result", "of": {"calculation": "a core-hole calculation", "settings": {"element": "Cu", "functional": "hse06"}}, "method": {"name": "a core-hole calculation in HSE06, for the crystal as relaxed in r²SCAN", "program": "dft"}, "notes": ["The remaining notes are on the crystal's structure and ground state.", "A real form can lie above another if it is made at high pressure or temperature. DFT can also misrank two forms, as r²SCAN puts rutile above anatase, and hcp Co above bcc.", "r²SCAN binds monovalent Cu in oxides too weakly against divalent Cu and the metal, by about 0.1 eV for each Cu atom in our test against measurement. So it makes Cu₂O unstable against CuO and Cu, though the real one is stable.", "r²SCAN can choose the wrong magnetic order, or give one to a crystal that really has none."], "caution": "The crystal's structure or ground state is in some doubt; see the notes after the results.", "structure": {"cell": {"a": 2.894, "c": 5.141}, "sites": [["Cu", "2c", 0, 0.5, 0], ["O", "2e", 0, 0, 0.25]], "relaxed_in": "r²SCAN", "starting_structure": "a measured one from the Crystallography Open Database"}, "ground_state": {"method": "r²SCAN", "program": "dft", "energy_above_hull_meV_per_atom": 9, "magnetic_order": "antiferromagnetic"}, "notes_on_the_results": {"notes": ["The DFT code gave no binding energy, since with the hole the supercell's moments or occupations changed by more than it allows for a hole.", "The remaining notes are on the crystal's structure and ground state.", "Its volume ends 6% larger than in the measured structure from which it began, which is beyond the usual error.", "The crystal's relaxation began in space group C2/c with 4 atoms in the primitive cell, and ended within 0.03 Å of the higher symmetry of space group P4_2/mmc.", "The crystal lies 9 meV per atom above another structure of this formula, one from the Materials Project in space group C2/c. That structure was calculated in its measured magnetic order, which our search of orders doesn't reach.", "Without a U, the gap in r²SCAN of a compound with moments on an open d shell can be several times too narrow."]}, "run_times": {"this_calculation": ["HSE06 single point (8 atoms, 72 k-points, spin-polarised): 15 s on 16 vCPUs (AMD EPYC).", "PBEsol+U DFPT permittivity and Born charges with their ground state (8 atoms, 392 k-points, 896-point k-mesh for the field's response in a reduced basis, spin-polarised): 9.5 min on 16 vCPUs (AMD EPYC).", "pydefect, image-charge correction: 3 s on 4 vCPUs (AMD EPYC).", "HSE06 ΔSCF core-level binding energy from a ground state and a core-hole run, with its final state rejected (72 atoms, 2×2×2 k-mesh, spin-polarised): 3.2 h on 32 vCPUs (Intel Xeon).", "Together these used 105 vCPU-hours."]}}